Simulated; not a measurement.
{"formula": "Sr2AuZnSn2", "space_group": "P-6m2", "property": "Bader charges", "method": {"name": "r²SCAN, with Bader's analysis of the density", "program": "our DFT code", "known_error": "In our tests on over 100 crystals, our DFT code's and VASP's mean charges of an element differed by 0.01 e in the median, and by about 0.3 e at most, in perchlorates, where our DFT code's match a calculation with all the electrons."}, "notes": ["Sites are numbered by element in the order of the structure's list, and are given only where an element's atoms differ by 0.05 e or more.", "A Bader charge is not an oxidation state: in a salt it's usually smaller, and in an alloy it also counts how the atoms share the space.", "Our own script averages the atoms' charges, and gives any maximum of the density on a bond between two like atoms of a non-metal or metalloid to those atoms.", "Electrons between the atoms, as in an electride, count as an atom's unless the density has a maximum there.", "The values leave out spin–orbit coupling."], "structure": {"cell": {"a": 4.622, "c": 9.345}, "sites": [["Sr", "2g", 0, 0, 0.2456], ["Au", "1c", "1/3", "2/3", 0], ["Zn", "1f", "2/3", "1/3", 0.5], ["Sn", "1d", "1/3", "2/3", 0.5], ["Sn", "1e", "2/3", "1/3", 0]], "relaxed_in": "r²SCAN", "starting_structure": "a calculated one from the Open Quantum Materials Database"}, "values": {"mean_charges_e": {"Sr": 1.43, "Au": -1.14, "Zn": -0.27, "Sn": -0.73}, "charges_of_unlike_sites_e": {"Sn1": -1.08, "Sn2": -0.37}, "mean_basin_volumes_Å3": {"Sr": 21.0, "Au": 32.4, "Zn": 24.4, "Sn": 37.0}}, "ground_state": {"method": "r²SCAN", "program": "our DFT code", "energy_above_hull_meV_per_atom": 29, "magnetic_order": "none"}, "run_times": {"this_property": ["Our DFT code, r²SCAN single point with Bader charges (6 atoms, 726 k-points): 25 s on 4 vCPUs (AMD EPYC)."]}}